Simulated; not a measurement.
{"formula": "CaZnMn3Si5O15", "space_group": "P-1", "property": "refractive index and optical absorption", "method": {"name": "r²SCAN+U by independent particles, moved to HSE06's gap, without excitons, local fields, phonons or spin–orbit coupling", "program": "dft", "known_error": "We have no test on magnets, and in our tests on 54 other crystals with direct gaps over 1.2 eV, it missed the refractive index measured below the gap by 3% on average."}, "notes": ["In a magnet one shift for all transitions is crude, and those within an ion's own shell, which colour many such crystals, are missing.", "The onsets share the error of HSE06's gap. We have no test on such salts of divalent manganese, and in our tests on ten ionic halides without moments, to which it gave 4 to 6 eV, HSE06 was 1.1 to 2.6 eV narrower than the measured band gap.", "The remaining notes are on the crystal's structure and ground state.", "In our tests on oxides of divalent Mn or Ni, the gap in r²SCAN with a U was mostly too narrow, by up to 1.8 eV.", "r²SCAN+U can choose the wrong magnetic order, or give one to a crystal that really has none."], "caution": "The crystal's structure or ground state is in some doubt; see the notes after the results.", "structure": {"cell": {"a": 6.716, "b": 7.714, "c": 11.72, "alpha": 105.28, "beta": 92.03, "gamma": 93.36}, "sites": [["Ca", "2i", 0.1294, 0.0451, 0.1959], ["Zn", "2i", 0.3118, 0.3156, 0.4814], ["Mn", "2i", 0.3147, 0.4924, 0.7725], ["Mn", "2i", 0.3733, 0.6827, 0.0573], ["Mn", "2i", 0.4629, 0.8832, 0.3549], ["Si", "2i", 0.0013, 0.2248, 0.6215], ["Si", "2i", 0.1399, 0.269, 0.9726], ["Si", "2i", 0.2068, 0.4592, 0.2437], ["Si", "2i", 0.2597, 0.7415, 0.5892], ["Si", "2i", 0.3502, 0.9262, 0.8465], ["O", "2i", 0.0106, 0.5761, 0.2801], ["O", "2i", 0.0597, 0.7347, 0.5057], ["O", "2i", 0.0788, 0.7422, 0.0857], ["O", "2i", 0.1345, 0.3139, 0.1171], ["O", "2i", 0.1516, 0.9241, 0.3528], ["O", "2i", 0.2019, 0.055, 0.9363], ["O", "2i", 0.2055, 0.8604, 0.7224], ["O", "2i", 0.2392, 0.2023, 0.6221], ["O", "2i", 0.2433, 0.3254, 0.3247], ["O", "2i", 0.3101, 0.3996, 0.9368], ["O", "2i", 0.3184, 0.5477, 0.6001], ["O", "2i", 0.3911, 0.5985, 0.2346], ["O", "2i", 0.3934, 0.7518, 0.8905], ["O", "2i", 0.4485, 0.838, 0.5398], ["O", "2i", 0.4591, 0.9545, 0.1786]], "relaxed_in": "r²SCAN+U (U = 1.7 eV on Mn)", "starting_structure": "a calculated one from the Open Quantum Materials Database"}, "values": {"refractive_index_at_long_wavelengths": 1.7, "electronic_permittivity": 2.88, "refractive_index_at_589_nm": 1.71, "refractive_index_at_589_nm_by_polarisation": {"at 37° from a": 1.71, "at 20° from c": 1.71, "at 54° from b": 1.72}, "birefringence_at_long_wavelengths": 0.01, "birefringence_at_589_nm": 0.01, "abbe_number": 59, "onset_of_direct_absorption_at_1_per_μm_eV": 5.56, "onset_above_band_gap_eV": 1.22, "onset_of_direct_absorption_at_10_per_μm_eV": 6.93, "direct_absorption_at_589_nm_per_μm": 0, "efficiency_of_an_ideal_solar_cell_0.5_μm_thick_by_direct_absorption_percent": 0.0}, "ground_state": {"method": "r²SCAN+U", "program": "dft", "energy_above_hull_meV_per_atom": 2, "magnetic_order": "antiferromagnetic", "kind_of_order_is_decided_in_this_method": false}, "notes_on_the_results": {"notes": ["Every transition is moved up by 1.02 eV, which makes the least direct gap 4.58 eV, as in HSE06. The band gap in HSE06 is 4.33 eV, and without phonons nothing is absorbed between the two.", "The transition across r²SCAN+U's least direct gap, at Γ, is forbidden or nearly so: its Kane energy 2|p|²/m is under 0.01 eV. The first transition at that point whose mean Kane energy is 1 eV or more lies 2.30 eV higher.", "Direct absorption that is under 1 per μm, but can still matter in a thick piece, begins at the least direct gap of 4.58 eV.", "Some polarisation reaches 1 per μm at 5.46 eV, and at 5.81 eV all of them do, a spread of 0.35 eV. The first polarisation lies nearly perpendicular to the ab plane and the last at 4° from b, 86° apart.", "The remaining notes are on the crystal's structure and ground state.", "The magnetic order is undecided, since the lowest states are too close to rank with confidence.", "The gap depends on the order: in r²SCAN+U and on the same k-points, another state, with a net moment of 5.0 μB per formula unit, has a gap that is 0.08 eV narrower."]}, "run_times": {"this_property": ["HSE06 single point with band energies (50 atoms, 12 k-points, bands at 6 k-points, spin-polarised): 86 s on 32 vCPUs (AMD EPYC).", "r²SCAN+U single point with independent-particle optics (50 atoms, 72 k-points, 36-point k-mesh for the optics, 350 bands, k·p interpolation between the k-points, spin-polarised): 4.2 min on 16 vCPUs (AMD EPYC).", "r²SCAN+U single point with independent-particle optics (50 atoms, 72 k-points, 1 k-point for the optics, 120 empty bands, spin-polarised): 5.3 min on 16 vCPUs (AMD EPYC).", "Together these used 3.3 vCPU-hours."]}}